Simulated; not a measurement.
{"formula": "Rb3U4O12", "space_group": "R-3m", "property": "effective masses", "method": {"name": "r²SCAN+U without spin–orbit coupling or phonons, as the bare bands' conductivity masses, averaged over each edge's carriers at 300 K", "program": "The DFT code and BoltzTraP2 26.3.1"}, "notes": ["A carrier's mass is the harmonic mean over directions.", "The distance to the next band is the least at one k-point, among the states within 0.1 eV of the edge.", "The moments are held in their order, which a real crystal may have lost at 300 K. Another order, even of nearly the same energy, can halve or double a heavy mass.", "Values are capped at 50 mₑ. A heavier mass is only rough, and the interpolation's noise can make it far too light.", "These masses can depend strongly on the U, and with the same U two codes differed by a quarter in one of our tests. Real carriers in such a crystal may hop as small polarons, which are left out.", "In reality an actinide's 5f bands are much changed by spin–orbit coupling and by correlation, which are left out, so the figures for any edge that is made of them are only a rough guide.", "The remaining notes are on the crystal's structure and ground state.", "The ground state's moments on uranium are the spins alone, without the orbital moments that spin–orbit coupling brings. The real moments on uranium, and their order, may be quite different, or they may vanish.", "In our tests on UO₂, CeO₂ and CeF₃, the gap in r²SCAN+U was about 1 to 3 eV too narrow (against the measured gaps in Chen and Kaltsoyannis, J. Phys. Chem. C 126, 11426, 2022; Lukens et al., Chemical Science, 2023; and Itoh et al., Journal of Luminescence, 2009).", "With spin–orbit coupling a gap in r²SCAN+U is usually too narrow, so it needn't be nearer the real one than the gap without.", "r²SCAN+U can choose the wrong magnetic order, or give one to a crystal that really has none.", "With a U, an order of the f orbitals can distort a crystal far more than it really does."], "caution": "Some of these results are doubtful; see the notes after them.", "values": {"electron_mass_mₑ": "over 50", "electron_masses_by_direction_mₑ": {"in the ab plane": "over 50", "along c": "over 50"}, "electron_density_of_states_mass_mₑ": 23, "effective_density_of_conduction_states_at_300_K_per_cm3": 2.8e+21, "distance_to_the_next_conduction_band_of_its_spin_eV": 0.04, "hole_mass_mₑ": "over 50", "hole_masses_by_direction_mₑ": {"in the ab plane": "over 50", "along c": "over 50"}, "hole_density_of_states_mass_mₑ": 48, "effective_density_of_valence_states_at_300_K_per_cm3": 8.2e+21, "distance_to_the_next_valence_band_of_its_spin_eV": 0.0}, "structure": {"cell": {"a": 12.139, "c": 7.452}, "sites": [["Rb", "9d", 0.5, 0, 0.5], ["U", "3a", 0, 0, 0], ["U", "9e", 0.5, 0, 0], ["O", "18g", 0.2543, 0, 0.5], ["O", "18h", 0.0824, 0.9176, 0.1572]], "relaxed_in": "r²SCAN+U (U = 1 eV on uranium)", "starting_structure": "a calculated one from the Alexandria database"}, "ground_state": {"method": "r²SCAN+U", "program": "dft", "energy_above_hull_meV_per_atom": 24, "magnetic_order": "antiferromagnetic"}, "notes_on_the_results": {"notes": ["Electrons: 1200 mₑ in the ab plane and 4300 along c, with a harmonic mean of 1500. Their density-of-states mass, with all bands and valleys, is 23.1 mₑ. At the edge's own wavevector, the next band of its spin lies 0.06 eV higher. Among the states within 0.1 eV of the edge, that vertical distance falls to about 0.04 eV.", "Holes: 3100 mₑ in the ab plane and 6300 along c, with a harmonic mean of 3800. Their density-of-states mass, with all bands and valleys, is 47.5 mₑ. Two bands of one spin meet at the edge, to within 5 meV.", "The gap of these bands, 1.52 eV, is well under HSE06's, 2.97, so their edges may be other states than the real ones, or have other shapes.", "The magnetic cell is twice as large as the crystal's primitive cell. That folds the bands, so the next band can be the same one, brought from another wavevector.", "The remaining notes are on the crystal's structure and ground state.", "The crystal's relaxation began in space group Im-3m with 19 atoms in the primitive cell, and didn't keep that symmetry.", "The ground state's band edges weren't searched for again with spin–orbit coupling, so its gap with that may be too wide."], "on_the_method": {"known_error": "We have no test on magnets or on bands as narrow as its electrons' and holes', whose masses depend strongly on the functional and the U, and whose real carriers often hop as small polarons."}}, "run_times": {"this_property": ["r²SCAN+U single point with band energies, 6 runs (38 atoms, 54 k-points, spin-polarised): from 31 s (bands at 16 k-points) to 4.1 min (bands at 160 k-points) on 16 vCPUs, summing to 14 min.", "BoltzTraP2, band interpolation and Boltzmann transport (38 atoms, 20 bands, 16 irreducible k-points): 4 s on 4 vCPUs (AMD EPYC).", "Together these used 3.6 vCPU-hours."]}}